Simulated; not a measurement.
{"formula": "Ti2Pd4Zn3", "space_group": "C2/m", "property": "plasma frequency and Fermi velocity", "method": {"name": "r²SCAN", "program": "The DFT code and BoltzTraP2 26.3.1", "known_error": "In our tests on 28 metals, its plasma frequencies missed the measured ones by 13% in the median and were mostly too high, most of all in the magnets Fe and FeSn, at 1.7 and 2.6 times the measured."}, "notes": ["BoltzTraP2 interpolated the bands from 1214 irreducible k-points. The sums over the Fermi surface are at 300 K, without spin–orbit coupling. The plasma frequency is Drude's, unscreened. All electrons are taken to have one mean free path λ, which isn't calculated. Correlations that make electrons heavier are left out."], "values": {"plasma_frequency_eV": 2.71, "rms_fermi_velocity_1e5_m_per_s": 3.01, "resistivity_times_mean_free_path_1e-16_ohm_m2": 22.6, "lowest_plasma_frequency_eV": 1.98, "highest_plasma_frequency_eV": 3.07, "resistivity_times_mean_free_path_along_best_axis_1e-16_ohm_m2": 18.1, "resistivity_times_mean_free_path_along_worst_axis_1e-16_ohm_m2": 36.8}, "structure": {"cell": {"a": 8.406, "b": 3.881, "c": 8.306, "beta": 105.31}, "sites": [["Ti", "4i", 0.3256, 0, 0.7801], ["Pd", "4i", 0.0151, 0, 0.3315], ["Pd", "4i", 0.3375, 0, 0.1106], ["Zn", "2a", 0, 0, 0], ["Zn", "4i", 0.3416, 0, 0.4437]], "relaxed_in": "r²SCAN", "starting_structure": "a calculated one from the Alexandria database"}, "ground_state": {"method": "r²SCAN", "program": "dft", "energy_above_hull_meV_per_atom": 21, "magnetic_order": "none"}, "notes_on_the_results": {"notes": ["The plasma frequency is 3.07 eV at 16° from [10−1], 2.96 along b and 1.98 at 15° from [101], with a root mean square of 2.71. On their own k-mesh, these sums have 0.45 states per eV and atom at the Fermi level.", "The resistivity times λ is 18.1 × 10⁻¹⁶ Ω m² at 14° from [10−1], 19.9 along b and 36.8 at 14° from [101], with a harmonic mean of 22.6."]}, "run_times": {"this_property": ["r²SCAN single point with band energies, 5 runs (9 atoms, 320 k-points): from 13 s (bands at 164 k-points) to 25 s (bands at 1,214 k-points) on 16 vCPUs (AMD EPYC), summing to 83 s.", "BoltzTraP2, band interpolation and Boltzmann transport, 3 runs (9 atoms, 5 bands): from 4 s (164 irreducible k-points) to 8 s (1,214 irreducible k-points) on 4 vCPUs (AMD EPYC), summing to 16 s.", "Together these used 23 vCPU-minutes."]}}